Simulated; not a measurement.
{"formula": "SrCu2O4", "space_group": "I4_1/a", "property": "refractive index and optical absorption", "method": {"name": "r²SCAN by independent particles, moved to HSE06's gap, without excitons, local fields, phonons or spin–orbit coupling", "program": "dft", "known_error": "In our test on pyrite, in which so large a shift was set by d levels, this method put the edge of absorption over 1 eV too high."}, "notes": ["The onsets share the error of HSE06's gap. In our one test on a compound with trivalent Cu, Ag or Au, the mixed-valent AgO, HSE06's gap was a few tenths of an eV narrower than the measured one, though it often overstates other metals' gaps between d levels.", "The remaining notes are on the crystal's structure and ground state.", "In our tests on oxides and fluorides of Cu or Ag that is beyond divalent, the gap in r²SCAN was typically 45 to 65% narrower than HSE06's, which may itself be too wide."], "caution": "Some of these results are doubtful; see the notes after them.", "structure": {"origin_choice": 2, "cell": {"a": 5.954, "c": 9.463}, "sites": [["Sr", "4a", 0, 0.25, 0.125], ["Cu", "8d", 0, 0, 0.5], ["O", "16f", 0.1425, 0.0103, 0.3282]], "relaxed_in": "r²SCAN", "starting_structure": "a calculated one, made by putting other elements into a structure from the Materials Project or the Crystallography Open Database and relaxing it with the learned potential PET-OMat"}, "values": {"refractive_index_at_long_wavelengths": 2.52, "electronic_permittivity": 6.36, "refractive_index_at_589_nm": 2.88, "refractive_index_at_589_nm_by_polarisation": {"across c": 2.59, "along c": 3.39}, "birefringence_at_long_wavelengths": 0.569, "birefringence_at_589_nm": 0.8, "abbe_number": null, "onset_of_direct_absorption_at_1_per_μm_eV": 2.42, "onset_above_band_gap_eV": 0.11, "onset_of_direct_absorption_at_10_per_μm_eV": 2.58, "direct_absorption_at_589_nm_per_μm": 0, "efficiency_of_an_ideal_solar_cell_0.5_μm_thick_by_direct_absorption_percent": 13.8}, "ground_state": {"method": "r²SCAN", "program": "dft", "energy_above_hull_meV_per_atom": 0, "magnetic_order": "none"}, "notes_on_the_results": {"notes": ["The shift to HSE06's gap, of 1.29 eV, is probably set by d or f levels. It would then be false for the other transitions, and this spectrum far from the real one.", "Every transition is moved up by 1.29 eV, which makes the least direct gap 2.32 eV, as in HSE06. That is also its band gap.", "The transition across r²SCAN's least direct gap, at Γ, is forbidden or nearly so: its Kane energy 2|p|²/m is under 0.01 eV. The first transition at that point whose mean Kane energy is 1 eV or more lies 2.78 eV higher.", "The polarisations' onsets lie close together: their spread, from where one reaches 1 per μm to where all do, is 0.05 eV.", "Up to 9 eV, the mean ε₂, smoothed, has peaks of 13 at 4.3 eV and 1.9 at 6.9 eV.", "The mean index rises by 0.5988 from 656 to 486 nm, for an Abbe number of 3.1, which doesn't count, since the crystal absorbs at or near those wavelengths.", "Sunlight (AM1.5G) offers 8.7 mA/cm² above the band gap of 2.31 eV, of which a film 500 nm thick on a mirror, with no reflection at its front, absorbs 7.5. With only the radiative loss of a perfect absorber with that gap, a film's efficiency would be 13.8%. That is as uncertain as the absorption near the edge.", "The shift exceeds the gap that it corrects, so the strength of the absorption near the edge is uncertain.", "If this gap lies between the filled and the empty d levels of Cu, HSE06 may overstate it, since in pyrite it sets such levels over 1 eV farther apart than GW does (Zhang and Jiang, 2021, Front. Chem. 9, 747972). The onsets would then be too high, and the index too low.", "In hindsight, the test on AgO probably shows no error of HSE06's."]}, "run_times": {"this_property": ["HSE06 single point with band energies (14 atoms, 5×5×5 k-mesh, bands at 1 k-point): 2.3 min on 16 vCPUs (AMD EPYC).", "r²SCAN single point with independent-particle optics, 2 runs (14 atoms, 5×5×5 k-mesh): 10 s (1 k-point for the optics, 28 empty bands) and 94 s (49 empty bands) on 4 vCPUs (AMD EPYC).", "Together these used 44 vCPU-minutes."]}}